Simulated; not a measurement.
{"formula": "Ag4ZrSe4", "space_group": "I-42m", "property": "piezoelectric response", "method": {"name": "r²SCAN+rVV10, from the Berry phases and stresses of strained cells, the Born charges and the vibrations at Γ, at 0 K, with the response to a field in r²SCAN", "program": "dft", "known_error": "In our tests of r²SCAN on three crystals like wurtzite, d₃₃ was 2 to 20% from the measured one, and a soft crystal's coefficients, or those whose electrons' and atoms' parts largely cancel, can be much further off."}, "notes": ["The coefficients are the independent ones of one domain, in Voigt's notation, with x along a and y in the plane of a and b. e is for a held strain, and d for a free crystal. Both change sign in the inverted crystal.", "The remaining notes are on the crystal's structure and ground state.", "r²SCAN+rVV10 puts Cu's and Ag's filled d levels too high, so such a compound's gap is typically 0.6 to 1.1 eV too narrow, and can close."], "caution": "Some of these results are doubtful; see the notes after them.", "values": {"largest_longitudinal_e_C_per_m2": 0.26, "largest_longitudinal_d_pC_per_N": null, "largest_shear_d_pC_per_N": null, "size_of_hydrostatic_d_pC_per_N": 0.0, "largest_longitudinal_g_mV_m_per_N": null, "largest_thickness_coupling_k2_percent": null, "largest_shear_thickness_coupling_k2_percent": null, "largest_clamped_film_e31f_C_per_m2": 0.46, "largest_harvesting_figure_GPa": null, "e_C_per_m2": {"e14": -0.31, "e36": -0.05}, "d_pC_per_N": null, "elastic_constants_GPa": {"C11": 76.2, "C12": 39.6, "C13": 42.1, "C33": 55.6, "C44": 6.4, "C66": 23.6}}, "structure": {"cell": {"a": 6.235, "c": 11.824}, "sites": [["Ag", "4c", 0, 0.5, 0], ["Ag", "4e", 0, 0, 0.2642], ["Zr", "2a", 0, 0, 0], ["Se", "8i", 0.2375, 0.2375, 0.1251]], "relaxed_in": "r²SCAN+rVV10", "starting_structure": "a calculated one from the Alexandria database"}, "ground_state": {"method": "r²SCAN+rVV10", "program": "dft", "energy_above_hull_meV_per_atom": 80, "magnetic_order": "none"}, "notes_on_the_results": {"notes": ["Strain coefficients, for a free crystal, as calculated but too unsure to count: d₁₄ = −48.6 and d₃₆ = −2.2 pC/N.", "The longitudinal e is largest in size along (x, y, z) = (0.58, 0.58, 0.58), at −0.26 C/m². Of that, +0.10 comes from the electrons with the atoms held, and −0.36 from the atoms' shifts.", "The coupling k² of a plate's longitudinal thickness vibration is too unsure to count as a result, since a strain or a vibration is so soft that a small error in its stiffness would change it by more than a quarter. A shear thickness vibration's k² is too unsure to count as a result, since a small error in the forces would change it by more than a quarter.", "In a film that its substrate holds in the plane, the transverse coefficient e₃₁,f, which is the charge on its faces for a stretch in the plane, is up to 0.46 C/m² in size, with the film's normal along (x, y, z) = (0.44, 0.78, 0.45). With that normal, e₃₁,f is +0.46 C/m² for a stretch along (x, y, z) = (−0.64, −0.07, 0.77), against +0.14 for one across that. Of the +0.46, −0.11 comes from the electrons with the atoms held, and +0.57 from the atoms' shifts. Its square over the permittivity is too unsure to count as a result, since a small error in the forces would change that by more than a quarter.", "The strain coefficients d are too unsure to count one by one, since together they would change by more than a quarter with C₁₁, C₂₂, … C₆₆ each 1 GPa stiffer and the vibrations stiffer by their likely error. Most of that change comes from the vibrations, the lowest of which is at 19 cm⁻¹. So stiffened, the largest longitudinal d would be 11.7 pC/N, a plate's largest voltage coefficient g would be 146 mV m/N and the largest shear coefficient would be 29.4 pC/N. The crystal isn't polar, so an equal pressure on all sides gives no polarisation.", "Those oversensitive figures came out as follows: the longitudinal k² 1.2%, the shear k² 16.3%, e₃₁,f²/ε 2.7 GPa, the largest longitudinal d 19.1 pC/N, a plate's largest g 222.7 mV m/N and the largest shear coefficient 48.6 pC/N.", "The lowest vibration at Γ, at 19 cm⁻¹, is too near zero to tell whether the crystal would distort."]}, "run_times": {"this_property": ["r²SCAN+rVV10 finite-difference Γ-point phonons with their ground state (9 atoms, 75 k-points): 1.8 min on 4 vCPUs (AMD EPYC 9R45).", "r²SCAN DFPT permittivity and Born charges with their ground state (9 atoms, 75 k-points, further k-points of its own for the field's response): 68 s on 4 vCPUs (Intel Xeon Platinum 8488C).", "r²SCAN+rVV10 single point with Berry-phase polarisation, 5 runs (9 atoms, 6×6×6 k-mesh): 18 to 63 s each on 4 vCPUs, summing to 3.4 min.", "Together these used 25 vCPU-minutes."]}}